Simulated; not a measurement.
{"formula": "Ba2CrH6", "space_group": "Fm-3m", "property": "magnetocrystalline anisotropy and orbital moments", "method": {"name": "r²SCAN with spin–orbit coupling, by second variation with a local stand-in for r²SCAN's exchange–correlation kernel in the spins' response", "program": "dft", "known_error": "We haven't tested its orbital moments against measurements."}, "notes": ["Orbital moments are means over a site's atoms, within atomic spheres, in second variation, and positive where parallel to the atom's spin.", "The finest k-mesh has 343 points, with 82 empty bands and a smearing of 0.1 eV.", "The remaining notes are on the crystal's structure and ground state.", "r²SCAN can give a metal moments that are too large, or that the real one lacks, and can choose the wrong order.", "r²SCAN puts the magnetic metals Cr, Fe and Co too low in energy beside many of their compounds, so this crystal's energy above the hull may be too high."], "structure": {"cell": {"a": 8.064}, "sites": [["Ba", "8c", 0.25, 0.25, 0.25], ["Cr", "4a", 0, 0, 0], ["H", "24e", 0.2199, 0, 0]], "relaxed_in": "r²SCAN", "starting_structure": "a calculated one, made by putting other elements into a structure from the Materials Project or the Crystallography Open Database and relaxing it with the learned potential PET-OMat"}, "values": {"anisotropy_constant_MJ_per_m3": null, "spin_magnetisation_T": 0.27, "orbital_moments_μB": {"spins along a": {"Cr": -0.021}}}, "ground_state": {"method": "r²SCAN", "program": "dft", "energy_above_hull_meV_per_atom": 23, "magnetic_order": "ferromagnetic"}, "notes_on_the_results": {"notes": ["Spin–orbit coupling is added to the collinear state by second variation. In r²SCAN the spin moments within atomic spheres are Cr 2.17 μB.", "The crystal and its order are cubic, so to second order in the coupling no direction is favoured. The fourth-order constant that is left isn't calculated. In a metal it is usually some hundredths of a MJ/m³, but can be much more where an atom has a large orbital moment."]}, "run_times": {"this_property": ["r²SCAN single point with force-theorem magnetic anisotropy (9 atoms, 7×7×7 k-mesh, spin-polarised): 35 s on 4 vCPUs (Intel Xeon)."]}}